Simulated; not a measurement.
{"formula": "SrZnInGa2", "space_group": "Imm2", "property": "relaxed structure and formation energy", "method": {"name": "r²SCAN", "program": "dft", "known_error": "On alloys and other crystals with few anions or none in our tests, it missed measured formation enthalpies by 0.05 eV per atom and volumes by 1.5% on average. Its competing phases and elements may have used any of our builds. Put on one zero, their energies agreed within 0.13 meV per atom in nine of ten, but about one magnetic run in fifty ended in another state."}, "notes": ["A learned potential took the relaxation's first steps, and DFT finished it. No distortion of lower symmetry was looked for, except any that an order of spins or orbitals brings, so the crystal may be unstable against one.", "The hull is built from a list of measured and predicted phases of these elements, in the same method. Most of those were relaxed by a learned potential and then loosely by DFT, which in a few left the potential's cell as it was.", "The states at the Fermi level are averaged over about 0.1 eV.", "A label such as Ga1 counts that element's sites, in the structure's order.", "Our list of phases has no other structure of this formula, so none was compared."], "structure": {"cell": {"a": 4.393, "b": 4.424, "c": 11.414}, "sites": [["Sr", "2a", 0, 0, 0], ["Zn", "2a", 0, 0, 0.3902], ["In", "2b", 0, 0.5, 0.7518], ["Ga", "2a", 0, 0, 0.608], ["Ga", "2b", 0, 0.5, 0.2533]], "relaxed_in": "r²SCAN", "before_relaxation": {"source": "a calculated one from the Alexandria database", "space_group": "Imm2", "cell": {"a": 4.478, "b": 4.494, "c": 11.44}, "sites": [["Sr", "2a", 0, 0, 0], ["Zn", "2a", 0, 0, 0.3889], ["In", "2b", 0, 0.5, 0.7514], ["Ga", "2a", 0, 0, 0.6067], ["Ga", "2b", 0, 0.5, 0.2515]]}}, "values": {"formation_energy_eV_per_atom": -0.428, "energy_above_hull_meV_per_atom": 20, "cohesive_energy_eV_per_atom": 2.7, "band_gap_eV": 0.0, "states_at_fermi_level_per_eV_per_atom": 0.24, "unenhanced_sommerfeld_coefficient_mJ_per_K2_per_mol_of_atoms": 0.56, "density_g_per_cm3": 6.1, "volume_Å3_per_atom": 22.18, "magnetic_order": "none", "dimensions_of_bonding": 3, "is_polar": true, "nearest_neighbours_Å": {"Zn–Ga": 2.49, "Zn–In": 2.71, "Sr–Ga": 3.35}, "neighbours": {"Sr": "8 Ga (4 at 3.35, 2 at 3.57 and 2 at 3.64 Å), 4 Zn at 3.36 Å and 4 In (2 at 3.59 and 2 at 3.62 Å)", "Zn": "3 Ga (1 at 2.49 and 2 at 2.71 Å), 2 In at 2.71 Å and 4 Sr at 3.36 Å", "In": "2 Zn at 2.71 Å, 6 Ga (2 at 2.75 and 4 at 3.12 Å) and 4 Sr (2 at 3.59 and 2 at 3.62 Å) [distorted cuboctahedron]", "Ga1": "1 Zn at 2.49 Å, 2 Ga at 2.75 Å, 2 In at 2.75 Å and 4 Sr at 3.35 Å", "Ga2": "2 Zn at 2.71 Å, 2 Ga at 2.75 Å, 4 In at 3.12 Å and 4 Sr (2 at 3.57 and 2 at 3.64 Å) [distorted cuboctahedron]"}, "lowest_mixture_of_other_formulas": [{"formula": "SrGa4", "space_group": "I4/mmm", "share_of_atoms": 0.5, "formation_energy_eV_per_atom": -0.479, "structure_is_from": "the Materials Project"}, {"formula": "Sr4Zn51", "space_group": "R-3", "share_of_atoms": 0.186, "formation_energy_eV_per_atom": -0.219, "structure_is_from": "the Materials Project"}, {"formula": "SrIn2", "space_group": "P6_3/mmc", "share_of_atoms": 0.178, "formation_energy_eV_per_atom": -0.621, "structure_is_from": "the Materials Project"}, {"formula": "SrZnIn3", "space_group": "I4mm", "share_of_atoms": 0.136, "formation_energy_eV_per_atom": -0.421, "structure_is_from": "the Materials Project"}], "energy_above_that_mixture_meV_per_atom": 20}, "notes_on_the_results": {"notes": ["The formation energy is relative to fcc Sr (ferromagnetic in r²SCAN, unlike the real metal; the moments lower that metal by about 8 meV per Sr atom), hcp Zn, tetragonal In and α-Ga.", "No moments survive from a start with parallel spins."]}, "run_times": {"relaxation_and_ground_state": ["The learned potential PET-MAD, first guess at the structure, which DFT may not use (5 atoms): 16 s on 4 vCPUs (AMD EPYC).", "r²SCAN single point, 4 runs (5 atoms): from 10 s (75 k-points, spin-polarised) to 37 s (864 k-points) on 4 vCPUs (Intel Xeon), summing to 1.7 min.", "r²SCAN relaxation (5 atoms, 432 k-points, 5 steps): 38 s on 4 vCPUs (Intel Xeon).", "r²SCAN relaxation (5 atoms, 864 k-points, 6 steps): 16 s on 16 vCPUs (Intel Xeon).", "r²SCAN single point with band energies (5 atoms, 392 k-points, bands at 327 k-points): 51 s on 4 vCPUs (Intel Xeon).", "Together these used 18 vCPU-minutes."]}}